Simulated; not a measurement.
{"formula": "CsTa2S4", "space_group": "Pnnm", "property": "relaxed structure and formation energy", "method": {"name": "r²SCAN+rVV10", "program": "dft", "known_error": "On compounds with a large volume per atom in our tests, it missed measured formation enthalpies by 0.06 eV per atom and volumes by 1.7% on average. Its competing phases and elements may have used any of our builds. Put on one zero, their energies agreed within 0.13 meV per atom in nine of ten, but about one magnetic run in fifty ended in another state."}, "notes": ["A learned potential took the relaxation's first steps, and DFT finished it. No distortion of lower symmetry was looked for, except any that an order of spins or orbitals brings, so the crystal may be unstable against one.", "The values with spin–orbit coupling rest on a further run, with no atom moved. All the others leave it out.", "The hull is built from a list of measured and predicted phases of these elements, in the same method. Most of those were relaxed by a learned potential and then loosely by DFT, which in a few left the potential's cell as it was.", "In our tests the cohesive energies of 22 transition metals missed by 0.4 eV per atom on average, and a compound carries its elements' errors in proportion.", "The states at the Fermi level are averaged over about 0.1 eV.", "A label such as S1 counts that element's sites, in the structure's order.", "The formation energy is relative to bcc Cs, bcc Ta and orthorhombic S₈.", "Our list of phases has no other structure of this formula, so none was compared."], "structure": {"cell": {"a": 5.758, "b": 17.299, "c": 3.42}, "sites": [["Cs", "2a", 0, 0, 0], ["Ta", "4g", 0.0151, 0.2501, 0], ["S", "4g", 0.3493, 0.3382, 0], ["S", "4g", 0.3514, 0.1608, 0]], "relaxed_in": "r²SCAN+rVV10", "before_relaxation": {"source": "a calculated one, made by putting other elements into a structure from the Materials Project or the Crystallography Open Database and relaxing it with the learned potential PET-OMat", "space_group": "Pnnm", "cell": {"a": 5.804, "b": 17.509, "c": 3.466}, "sites": [["Cs", "2a", 0, 0, 0], ["Ta", "4g", 0.0007, 0.2498, 0], ["S", "4g", 0.335, 0.3376, 0], ["S", "4g", 0.3381, 0.1624, 0]]}}, "values": {"formation_energy_eV_per_atom": -1.395, "energy_above_hull_meV_per_atom": 0, "cohesive_energy_eV_per_atom": 5.65, "band_gap_eV": 0.0, "states_at_fermi_level_per_eV_per_atom": 0.33, "unenhanced_sommerfeld_coefficient_mJ_per_K2_per_mol_of_atoms": 0.78, "density_g_per_cm3": 6.07, "volume_Å3_per_atom": 24.33, "magnetic_order": "none", "formation_energy_with_spin_orbit_eV_per_atom": -1.392, "band_gap_with_spin_orbit_eV": 0.0, "states_at_fermi_level_with_spin_orbit_per_eV_per_atom": 0.34, "dimensions_of_bonding": 3, "is_polar": false, "nearest_neighbours_Å": {"Ta–S": 2.45, "Cs–S": 3.39}, "neighbours": {"Cs": "6 S (4 at 3.39 and 2 at 3.44 Å) and 2 Cs at 3.42 Å", "Ta": "6 S (1 at 2.45, 3 at 2.48 and 2 at 2.49 Å) and 6 Ta (4 at 3.35 and 2 at 3.42 Å) [TaS₆ trigonal prism]", "S1": "3 Ta (1 at 2.45 and 2 at 2.48 Å) and 2 Cs at 3.39 Å", "S2": "3 Ta (1 at 2.48 and 2 at 2.49 Å) and 1 Cs at 3.44 Å"}, "lowest_mixture_of_other_formulas": [{"formula": "CsTa3S6", "space_group": "P-62m", "share_of_atoms": 0.769, "formation_energy_eV_per_atom": -1.39, "structure_is_from": "our own calculations"}, {"formula": "Cs3TaS4", "space_group": "Pnma", "share_of_atoms": 0.176, "formation_energy_eV_per_atom": -1.55, "structure_is_from": "the Materials Project"}, {"formula": "Ta3S2", "space_group": "Aem2", "share_of_atoms": 0.055, "formation_energy_eV_per_atom": -0.89, "structure_is_from": "the Materials Project"}], "energy_above_that_mixture_meV_per_atom": -5}, "notes_on_the_results": {"notes": ["Through its 6 S, Ta shares edges with 6 Ta. That count leaves out Cs.", "The relaxed crystal is itself among the listed phases, one built by analogy with a form of CsNb₂S₄.", "No lower state came from starting with parallel or opposed spins."]}, "run_times": {"relaxation_and_ground_state": ["The learned potential PET-MAD, first guess at the structure, which DFT may not use (14 atoms): 12 s on 4 vCPUs (AMD EPYC).", "r²SCAN+rVV10 single point, 5 runs (14 atoms): from 9 s (108 k-points, light settings) to 22 s (120 k-points, light settings) on 4 vCPUs (Intel Xeon), summing to 80 s.", "r²SCAN+rVV10 single point, 10 runs: from 11 s (14 atoms, 108 k-points, spin-polarised, light settings) to 38 s (28 atoms, 60 k-points, spin-polarised, light settings) on 16 vCPUs (Intel Xeon), summing to 3.6 min.", "r²SCAN+rVV10 relaxation (14 atoms, 140 k-points, 5 steps): 14 s on 16 vCPUs (Intel Xeon).", "r²SCAN+rVV10 single point with band energies (14 atoms, 144 k-points, bands at 150 k-points): 14 s on 16 vCPUs (Intel Xeon).", "r²SCAN+rVV10 single point with density of states (14 atoms, 70 k-points, 560-point k-mesh for the density of states): 13 s on 16 vCPUs (Intel Xeon).", "r²SCAN+rVV10+SOC single point with density of states (14 atoms, 70 k-points, 560-point k-mesh for the density of states): 53 s on 16 vCPUs (Intel Xeon).", "Together these used 89 vCPU-minutes."]}}